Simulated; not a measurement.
{"formula": "SrCu2(TeO3)2Cl2", "space_group": "P2_1", "property": "phonon spectrum", "method": {"name": "harmonic phonons by finite displacements in r²SCAN", "program": "The DFT code for the forces and phonopy 4.13 for the interpolation, with our own scripts for the force constants and sums", "known_error": "In our tests of r²SCAN on magnetic insulators, mostly with a U, the highest optical frequency at Γ, without any longitudinal shift, was typically 1% from the measured one and at worst 35% (17 crystals), and the entropy, which lacks the spins' part, up to 22% too low (4)."}, "notes": ["The force constants are from frozen waves at 8 distinct wavevectors, on a superlattice that is at least 14 Å across.", "The LO–TO splitting is from Born charges and ε∞ found by perturbation theory with PBEsol+U, on the crystal as relaxed in PBEsol+U, with a U of 7 eV on Cu, so the longitudinal modes and the highest frequency are less sure than the rest.", "The optical frequencies at Γ are without the shift of the longitudinal modes.", "The sums over the modes are given whether or not the crystal survives to each temperature, and leave out anharmonicity, thermal expansion and the spins' part.", "The forces are those of its calculated ferrimagnetic order at 0 K.", "An instability between the calculated wavevectors could be missed, as could a weak one to a uniform strain.", "The Debye temperature is that of a Debye spectrum with the same mean frequency, and can lie far from the usual one, which rests on the sound waves.", "The dispersion's lines are in the reciprocal axes of the conventional cell, and run from Γ up to the wave that doubles the primitive cell. A point with * is interpolated, which is least sure for the lowest branches, and can make a real mode imaginary. At ζ = 0 the longitudinal modes have their shift for that direction.", "Wavevectors q are in the reciprocal axes of the conventional cell.", "The values leave out spin–orbit coupling.", "The remaining notes are on the crystal's structure and ground state.", "r²SCAN can choose the wrong magnetic order, or give one to a crystal that really has none."], "caution": "The crystal's structure or ground state is in some doubt; see the notes after the results.", "structure": {"cell": {"a": 7.229, "b": 7.299, "c": 8.277, "beta": 96.81}, "sites": [["Sr", "2a", 0.1265, 0, 0.0619], ["Cu", "2a", 0.318, 0.9882, 0.5854], ["Cu", "2a", 0.3599, 0.5068, 0.086], ["Te", "2a", 0.131, 0.6389, 0.3847], ["Te", "2a", 0.3526, 0.3648, 0.7673], ["Cl", "2a", 0.0988, 0.7536, 0.767], ["Cl", "2a", 0.45, 0.2697, 0.3783], ["O", "2a", 0.1286, 0.1738, 0.6246], ["O", "2a", 0.1429, 0.6243, 0.1581], ["O", "2a", 0.1916, 0.8893, 0.3867], ["O", "2a", 0.2014, 0.3394, 0.9405], ["O", "2a", 0.4596, 0.1253, 0.7586], ["O", "2a", 0.4621, 0.943, 0.0631]], "relaxed_in": "r²SCAN", "starting_structure": "a calculated one from the Materials Project"}, "values": {"has_imaginary_modes": false, "highest_frequency_cm-1": 757, "optical_frequencies_at_gamma_cm-1": [58, 69, 71, 78, 78, 82, 86, 90, 91, 93, 94, 99, 99, 107, 111, 115, 118, 123, 124, 126, 130, 135, 138, 146, 146, 148, 153, 163, 164, 171, 173, 180, 193, 195, 196, 206, 213, 215, 227, 230, 230, 253, 254, 258, 268, 270, 276, 306, 310, 340, 342, 370, 384, 388, 408, 435, 450, 471, 477, 501, 508, 548, 554, 622, 623, 645, 652, 668, 679, 680, 693, 723, 728, 748, 749], "highest_longitudinal_frequency_at_gamma_cm-1": 757, "frequencies_at_zone_boundary_cm-1": {"q = (0, 0, 1/2)": [37, 42, 51, 58, 61, 65, 80, 82, 85, 85, 89, 91, 92, 99, 100, 104, 107, 110, 113, 115, 119, 121, 124, 132, 134, 136, 139, 149, 152, 153, 164, 166, 168, 181, 183, 186, 197, 199, 211, 214, 222, 223, 228, 233, 239, 256, 261, 265, 278, 290, 293, 318, 341, 341, 366, 377, 396, 408, 435, 448, 484, 485, 497, 529, 548, 556, 624, 624, 648, 653, 667, 682, 693, 701, 729, 730, 748, 749], "q = (1/2, 0, 0)": [41, 43, 48, 55, 68, 69, 75, 77, 84, 86, 88, 96, 98, 98, 101, 105, 111, 111, 116, 116, 124, 124, 127, 128, 135, 138, 140, 145, 148, 154, 154, 159, 171, 176, 184, 186, 196, 196, 206, 213, 218, 228, 231, 239, 247, 248, 260, 273, 280, 283, 302, 310, 341, 342, 366, 384, 390, 411, 442, 450, 477, 480, 498, 500, 554, 559, 631, 645, 654, 662, 670, 673, 694, 695, 723, 733, 748, 756], "q = (0, 1/2, 1/2)": [43, 43, 55, 55, 65, 65, 73, 73, 79, 79, 88, 88, 93, 93, 99, 99, 109, 109, 116, 116, 129, 129, 130, 130, 136, 136, 152, 152, 156, 156, 168, 168, 171, 171, 182, 182, 191, 191, 206, 206, 224, 224, 235, 235, 253, 253, 261, 261, 276, 276, 310, 310, 338, 338, 379, 379, 397, 397, 447, 447, 479, 479, 506, 506, 552, 552, 623, 623, 651, 651, 676, 676, 697, 697, 725, 725, 753, 753], "q = (0, 1/2, 0)": [46, 46, 52, 52, 67, 67, 78, 78, 83, 83, 93, 93, 96, 96, 101, 101, 104, 104, 115, 115, 121, 121, 127, 127, 131, 131, 152, 152, 157, 157, 167, 167, 171, 171, 181, 181, 194, 194, 213, 213, 220, 220, 228, 228, 253, 253, 264, 264, 283, 283, 306, 306, 339, 339, 385, 385, 400, 400, 442, 442, 477, 477, 508, 508, 551, 551, 624, 624, 652, 652, 678, 678, 696, 696, 722, 722, 753, 753], "q = (1/2, 1/2, 1/2)": [49, 49, 61, 61, 67, 67, 76, 76, 79, 79, 88, 88, 95, 95, 103, 103, 108, 108, 114, 114, 126, 126, 129, 129, 139, 139, 145, 145, 151, 151, 160, 160, 175, 175, 182, 182, 193, 193, 219, 219, 222, 222, 231, 231, 250, 250, 264, 264, 276, 276, 308, 308, 341, 341, 381, 381, 395, 395, 444, 444, 484, 484, 499, 499, 554, 554, 634, 634, 660, 660, 674, 674, 690, 690, 723, 723, 753, 753], "q = (1/2, 1/2, 0)": [51, 51, 61, 61, 70, 70, 78, 78, 84, 84, 90, 90, 95, 95, 101, 101, 108, 108, 114, 114, 123, 123, 127, 127, 137, 137, 143, 143, 152, 152, 158, 158, 172, 172, 183, 183, 202, 202, 212, 212, 223, 223, 232, 232, 245, 245, 264, 264, 285, 285, 304, 304, 342, 342, 380, 380, 398, 398, 443, 443, 478, 478, 503, 503, 554, 554, 636, 636, 661, 661, 669, 669, 694, 694, 722, 722, 752, 752], "q = (1/2, 0, 1/2)": [51, 57, 59, 62, 67, 74, 78, 82, 82, 88, 88, 92, 93, 95, 101, 102, 105, 110, 111, 114, 116, 124, 127, 127, 135, 139, 143, 144, 147, 152, 158, 158, 168, 179, 183, 191, 198, 199, 205, 210, 216, 220, 238, 243, 244, 248, 258, 271, 281, 290, 300, 311, 341, 342, 368, 382, 399, 407, 438, 439, 477, 491, 502, 503, 551, 557, 630, 639, 651, 667, 671, 683, 688, 692, 724, 730, 749, 754]}, "dispersion_cm-1": {"(ζ, 0, 0)": {"ζ = 0": [0, 0, 0, 58, 71, 76, 78, 79, 82, 86, 91, 93, 93, 95, 99, 102, 107, 112, 115, 119, 123, 124, 126, 130, 136, 138, 146, 146, 148, 154, 163, 164, 171, 173, 180, 195, 196, 198, 206, 215, 216, 229, 230, 232, 253, 254, 258, 270, 270, 280, 307, 311, 340, 342, 370, 384, 388, 408, 445, 450, 473, 477, 501, 509, 548, 563, 623, 638, 645, 664, 668, 680, 693, 710, 728, 728, 749, 750], "ζ = 1/4*": [23, 25, 47, 61, 67, 69, 71, 80, 81, 85, 90, 93, 93, 101, 102, 105, 108, 113, 116, 119, 122, 123, 126, 129, 133, 139, 143, 147, 150, 153, 157, 161, 173, 174, 181, 191, 195, 198, 202, 216, 218, 229, 231, 236, 244, 255, 259, 271, 276, 281, 304, 311, 340, 342, 369, 383, 389, 409, 444, 450, 475, 479, 500, 504, 551, 561, 627, 641, 650, 665, 667, 677, 692, 705, 723, 731, 749, 753], "ζ = 1/2": [41, 43, 48, 55, 68, 69, 75, 77, 84, 86, 88, 96, 98, 98, 101, 105, 111, 111, 116, 116, 124, 124, 127, 128, 135, 138, 140, 145, 148, 154, 154, 159, 171, 176, 184, 186, 196, 196, 206, 213, 218, 228, 231, 239, 247, 248, 260, 273, 280, 283, 302, 310, 341, 342, 366, 384, 390, 411, 442, 450, 477, 480, 498, 500, 554, 559, 631, 645, 654, 662, 670, 673, 694, 695, 723, 733, 748, 756]}, "(0, ζ, 0)": {"ζ = 0": [0, 0, 0, 58, 69, 71, 78, 81, 82, 86, 90, 92, 94, 97, 99, 99, 107, 111, 116, 118, 123, 124, 130, 131, 135, 140, 146, 146, 153, 157, 164, 165, 171, 173, 182, 193, 195, 198, 206, 213, 217, 227, 230, 231, 254, 254, 262, 268, 273, 276, 306, 311, 342, 347, 372, 388, 394, 408, 435, 450, 471, 487, 502, 508, 549, 554, 622, 623, 652, 653, 678, 679, 693, 693, 723, 728, 748, 757], "ζ = 1/4*": [25, 32, 41, 59, 67, 68, 76, 80, 85, 85, 90, 92, 94, 97, 100, 100, 108, 110, 113, 117, 122, 123, 128, 129, 133, 136, 148, 152, 153, 156, 163, 167, 171, 173, 182, 189, 194, 195, 207, 211, 221, 227, 227, 229, 251, 256, 262, 265, 277, 281, 306, 310, 340, 344, 378, 388, 396, 406, 437, 448, 472, 483, 505, 508, 549, 553, 623, 623, 652, 653, 677, 679, 694, 695, 722, 726, 749, 756], "ζ = 1/2": [46, 46, 52, 52, 67, 67, 78, 78, 83, 83, 93, 93, 96, 96, 101, 101, 104, 104, 115, 115, 121, 121, 127, 127, 131, 131, 152, 152, 157, 157, 167, 167, 171, 171, 181, 181, 194, 194, 213, 213, 220, 220, 228, 228, 253, 253, 264, 264, 283, 283, 306, 306, 339, 339, 385, 385, 400, 400, 442, 442, 477, 477, 508, 508, 551, 551, 624, 624, 652, 652, 678, 678, 696, 696, 722, 722, 753, 753]}, "(0, 0, ζ)": {"ζ = 0": [0, 0, 0, 58, 71, 71, 78, 78, 83, 86, 90, 91, 93, 94, 99, 99, 107, 114, 115, 121, 123, 126, 127, 132, 135, 138, 146, 147, 148, 153, 163, 168, 173, 177, 180, 194, 196, 199, 206, 213, 215, 229, 230, 231, 253, 258, 258, 268, 270, 277, 308, 311, 340, 342, 370, 384, 388, 409, 435, 450, 477, 484, 501, 526, 548, 558, 623, 626, 645, 655, 668, 680, 692, 702, 728, 733, 748, 749], "ζ = 1/4*": [20, 29, 40, 59, 60, 68, 81, 84, 84, 86, 89, 89, 93, 95, 99, 101, 110, 112, 114, 118, 120, 124, 126, 134, 135, 138, 141, 147, 150, 153, 164, 167, 171, 179, 181, 191, 195, 201, 208, 212, 220, 224, 230, 235, 244, 255, 262, 266, 275, 283, 299, 317, 340, 342, 368, 379, 393, 409, 434, 449, 479, 486, 499, 527, 548, 557, 623, 625, 646, 654, 668, 681, 693, 701, 728, 732, 748, 749], "ζ = 1/2": [37, 42, 51, 58, 61, 65, 80, 82, 85, 85, 89, 91, 92, 99, 100, 104, 107, 110, 113, 115, 119, 121, 124, 132, 134, 136, 139, 149, 152, 153, 164, 166, 168, 181, 183, 186, 197, 199, 211, 214, 222, 223, 228, 233, 239, 256, 261, 265, 278, 290, 293, 318, 341, 341, 366, 377, 396, 408, 435, 448, 484, 485, 497, 529, 548, 556, 624, 624, 648, 653, 667, 682, 693, 701, 729, 730, 748, 749]}}, "density_of_states": {"bin_width_cm-1": 40, "percent_of_modes": [1, 9, 16, 13, 9, 8, 6, 4, 3, 4, 2, 3, 4, 3, 0, 2, 5, 3, 5]}, "mean_frequency_cm-1": 288, "mean_frequency_by_element_cm-1": {"Sr": 116, "Cu": 198, "Te": 180, "Cl": 144, "O": 431}, "debye_temperature_of_the_mean_frequency_K": 553, "widest_gap_cm-1": 55, "branch_groups": [{"branches": 52, "range_cm-1": [0, 318], "kinetic_energy_percent": {"O": 25, "Cl": 23, "Cu": 20, "Te": 20, "Sr": 11}}, {"branches": 2, "range_cm-1": [338, 347], "kinetic_energy_percent": {"O": 77, "Cu": 11, "Te": 11}}, {"branches": 4, "range_cm-1": [366, 411], "kinetic_energy_percent": {"O": 85, "Cu": 11}}, {"branches": 2, "range_cm-1": [434, 450], "kinetic_energy_percent": {"O": 83, "Cu": 14}}, {"branches": 2, "range_cm-1": [471, 491], "kinetic_energy_percent": {"O": 86}}, {"branches": 2, "range_cm-1": [497, 529], "kinetic_energy_percent": {"O": 88}}, {"branches": 2, "range_cm-1": [548, 567], "kinetic_energy_percent": {"O": 89}}, {"branches": 10, "range_cm-1": [622, 735], "kinetic_energy_percent": {"O": 92}}, {"branches": 2, "range_cm-1": [748, 757], "kinetic_energy_percent": {"O": 94}}], "zero_point_energy_meV_per_atom": 53.6, "vibrational_free_energy_meV_per_atom": {"50 K": 53, "100 K": 50, "200 K": 35, "298 K": 12, "600 K": -98, "1000 K": -300}, "vibrational_entropy_J_per_K_mol_atoms": {"50 K": 2.9, "100 K": 8.8, "200 K": 19.0, "298 K": 26.6, "600 K": 42.1, "1000 K": 54.4}, "isochoric_heat_capacity_J_per_K_mol_atoms": {"50 K": 5.7, "100 K": 11.6, "200 K": 17.5, "298 K": 20.5, "600 K": 23.5, "1000 K": 24.4}, "isochoric_specific_heat_at_298_K_J_per_g_K": 0.418, "mean_on_site_force_constant_N_per_m": {"Sr": 83, "Cu": 203, "Te": 453, "Cl": 51, "O": 216}, "rms_displacement_along_one_axis_at_298_K_Å": {"Sr": 0.105, "Cu": 0.101, "Te": 0.088, "Cl": 0.131, "O": 0.109}, "rms_displacement_along_one_axis_at_0_K_Å": {"Sr": 0.044, "Cu": 0.045, "Te": 0.035, "Cl": 0.062, "O": 0.061}, "rms_displacement_by_axis_at_298_K_Å": {"Sr": {"a": 0.087, "b": 0.109, "c": 0.115}, "Cu": {"a": 0.093, "b": 0.109, "c": 0.103}, "Te": {"a": 0.087, "b": 0.089, "c": 0.087}, "Cl": {"a": 0.136, "b": 0.122, "c": 0.13}, "O": {"a": 0.104, "b": 0.116, "c": 0.108}}}, "ground_state": {"method": "r²SCAN", "program": "dft", "energy_above_hull_meV_per_atom": 0, "magnetic_order": "ferrimagnetic"}, "notes_on_the_results": {"notes": ["The zone's boundary is listed only where a wave doubles the cell. The softest mode there has 46% of its kinetic energy on Te, 21% on Sr, 15% on Cu and 14% on O, and moves the atoms mostly along a.", "The remaining notes are on the crystal's structure and ground state.", "Its opposed Cu moments are equal, as in an antiferromagnet, and it counts as ferrimagnetic only because no symmetry relates their sites.", "Without a U, the gap in r²SCAN of a compound with moments on an open d shell can be several times too narrow."]}, "run_times": {"this_property": ["r²SCAN single point, 352 runs (spin-polarised): from 28 s (26 atoms, 64 k-points) to 5.3 min (52 atoms, 32 k-points) on 16 vCPUs, summing to 12 h.", "PBEsol+U single point, 2 runs (26 atoms, 24 k-points, spin-polarised): 73 to 74 s each on 4 vCPUs (Intel Xeon).", "PBEsol+U single point (26 atoms, 96 k-points, spin-polarised): 36 s on 16 vCPUs (AMD EPYC).", "PBEsol+U search for the lowest filling of the orbitals (26 atoms, 8 k-points, spin-polarised, light settings): 60 s on 4 vCPUs (Intel Xeon).", "PBEsol+U relaxation (26 atoms, 24 k-points, spin-polarised, 7 steps): 30 s on 16 vCPUs (Intel Xeon).", "PBEsol+U single point with band energies, 2 runs (26 atoms, 96 k-points, spin-polarised): 96 s (bands at 26 k-points) and 1.8 min (bands at 76 k-points) on 16 vCPUs (Intel Xeon).", "PBEsol+U DFPT permittivity and Born charges with their ground state (26 atoms, 54 k-points, further k-points of its own for the field's response, spin-polarised): 6.0 min on 16 vCPUs (Intel Xeon).", "phonopy, phonon spectrum and thermal properties from given force constants (26 atoms): 6 s on 4 vCPUs (AMD EPYC).", "phonopy, phonon density of states from given force constants (26 atoms): 3 s on 4 vCPUs (AMD EPYC).", "phonopy, phonon dispersion from given force constants (26 atoms): 2 s on 4 vCPUs (AMD EPYC).", "Together these used 198 vCPU-hours."]}}